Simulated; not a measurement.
{"formula": "Mg2Co3O8", "space_group": "P-1", "property": "refractive index and optical absorption", "method": {"name": "r²SCAN+U by independent particles, moved to HSE06's gap, without excitons, local fields, phonons or spin–orbit coupling", "program": "dft", "known_error": "We have no test on magnets, and in our tests on 54 other crystals with direct gaps over 1.2 eV, it missed the refractive index measured below the gap by 3% on average."}, "notes": ["In a magnet one shift for all transitions is crude, and those within an ion's own shell, which colour many such crystals, are missing.", "The onsets share the error of HSE06's gap. In our tests on 44 magnetic insulators of 3d metals, HSE06 missed the measured gap, mostly an edge of absorption, by 0.7 eV on average, and was usually too wide.", "The remaining notes are on the crystal's structure and ground state.", "In our tests on oxides, the gap in r²SCAN with a U missed measured ones by 0.5 eV on average, and was about as often too wide as too narrow.", "r²SCAN+U can choose the wrong magnetic order, or give one to a crystal that really has none.", "With a U, an order of the d orbitals can distort a crystal far more than it really does."], "values": {"refractive_index_at_long_wavelengths": 2.57, "electronic_permittivity": 6.6, "refractive_index_at_589_nm": 2.89, "refractive_index_at_589_nm_by_polarisation": {"at 28° from c": 2.62, "at 21° from a": 2.84, "at 32° from b": 3.18}, "birefringence_at_long_wavelengths": 0.359, "birefringence_at_589_nm": 0.563, "abbe_number": null, "onset_of_direct_absorption_at_1_per_μm_eV": 2.55, "onset_above_band_gap_eV": 0.02, "onset_of_direct_absorption_at_10_per_μm_eV": 2.61, "direct_absorption_at_589_nm_per_μm": 0, "efficiency_of_an_ideal_solar_cell_0.5_μm_thick_by_direct_absorption_percent": 11.5}, "structure": {"cell": {"a": 4.752, "b": 5.6, "c": 5.744, "alpha": 61.2, "beta": 72.34, "gamma": 89.64}, "sites": [["Mg", "2i", 0.1602, 0.7207, 0.5518], ["Co", "1a", 0, 0, 0], ["Co", "2i", 0.4954, 0.2587, 0.9977], ["O", "2i", 0.0975, 0.6644, 0.2201], ["O", "2i", 0.1007, 0.1161, 0.2225], ["O", "2i", 0.4147, 0.1, 0.79], ["O", "2i", 0.4356, 0.5967, 0.7877]], "relaxed_in": "r²SCAN+U (U = 2.3 eV on Co)", "starting_structure": "a calculated one from the Materials Project"}, "ground_state": {"method": "r²SCAN+U", "program": "dft", "energy_above_hull_meV_per_atom": 90, "magnetic_order": "antiferromagnetic"}, "notes_on_the_results": {"notes": ["Every transition is moved up by 1.01 eV, which makes the least direct gap 2.55 eV, as in HSE06. The band gap in HSE06 is 2.53 eV, and without phonons nothing is absorbed between the two.", "The transition across r²SCAN+U's least direct gap is weak: its Kane energy 2|p|²/m is 0.14 eV, as a mean over polarisations. The first transition at that point whose mean Kane energy is 1 eV or more lies 2.81 eV higher. But absorption is strong just above that gap, so the transition across the least direct gap doesn't describe the edge.", "The polarisations' onsets lie close together: their spread, from where one reaches 1 per μm to where all do, is 0.07 eV.", "Up to 10 eV, the mean ε₂, smoothed by 0.1 eV, has peaks of 4.8 at 2.9 eV and 9.6 at 4.7 eV.", "The mean index rises by 0.6814 from 656 to 486 nm, for an Abbe number of 2.8, which doesn't count, since the crystal absorbs at or near those wavelengths.", "Sunlight (AM1.5G) offers 5.8 mA/cm² above the band gap of 2.53 eV, of which a film 500 nm thick on a mirror, with no reflection at its front, absorbs 5.6. With only the radiative loss of a perfect absorber with that gap, a film's efficiency would be 11.5%.", "The remaining notes are on the crystal's structure and ground state.", "The crystal's relaxation began in space group C2/m with 13 atoms in the primitive cell, and didn't keep that symmetry.", "Another structure of this formula, one from the Materials Project in space group P6_3mc, lies 12 meV per atom below the crystal."]}, "run_times": {"this_property": ["HSE06 single point with band energies (26 atoms, 30 k-points, bands at 10 k-points, spin-polarised): 95 s on 16 vCPUs (AMD EPYC).", "r²SCAN+U single point with independent-particle optics, 2 runs (26 atoms, 168 k-points, spin-polarised): 4.8 min (1 k-point for the optics, 64 empty bands) and 35 min (93 empty bands, k·p interpolation between the k-points) on 16 vCPUs (AMD EPYC).", "Together these used 11 vCPU-hours."]}}